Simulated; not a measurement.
{"formula": "ZnInTiF6", "space_group": "C2/c", "property": "relaxed structure and formation energy", "method": {"name": "r²SCAN+U (U = 1.4 eV on Ti)", "program": "dft", "known_error": "On oxides and halides with a U in our tests, it missed measured formation enthalpies by 0.03 eV per atom and volumes by 1% on average. Its competing phases and elements may have used any of our builds. Put on one zero, their energies agreed within 0.13 meV per atom in nine of ten, but about one magnetic run in fifty ended in another state."}, "notes": ["A learned potential took the relaxation's first steps, and DFT finished it. No distortion of lower symmetry was looked for, except any that an order of spins or orbitals brings, so the crystal may be unstable against one.", "The hull is built from a list of measured and predicted phases of these elements, in the same method. Most of those were relaxed by a learned potential and then loosely by DFT, which in a few left the potential's cell as it was.", "The energies of the metals with a U, and of O₂, F₂ and Cl₂, each have a shift that is fitted to measured formation enthalpies.", "In our tests on fluorides of Cr and Co, the method favoured the metal's higher valence by about 0.2 eV per metal atom, which bears on the energy above the hull.", "A label such as F1 counts that element's sites, in the structure's order.", "The formation energy is relative to hcp Zn, tetragonal In, Ti's fitted energy and F₂'s fitted energy.", "Our list of phases has no other structure of this formula, so none was compared.", "In our tests on five chlorides and bromides, the gap in r²SCAN with a U was up to 1.5 eV too narrow. We have tested no fluoride, whose gap may be several eV too narrow.", "r²SCAN+U can choose the wrong magnetic order, or give one to a crystal that really has none.", "A U can give moments to a compound with one d electron that really has none, as it does the metal SrVO₃, and VO₂, whose ions really pair.", "With a U, an order of the d orbitals can distort a crystal far more than it really does."], "caution": "Some of these results are doubtful; see the notes after them.", "values": {"formation_energy_eV_per_atom": -2.867, "energy_above_hull_meV_per_atom": 56, "band_gap_eV": 2.05, "gap_is_direct": true, "least_direct_gap_eV": 2.05, "density_g_per_cm3": 3.81, "volume_Å3_per_atom": 16.57, "magnetic_order": "ferromagnetic", "kind_of_order_is_decided_in_this_method": false, "net_moment_μB_per_formula_unit": 1.0, "dimensions_of_bonding": 3, "is_polar": false, "nearest_neighbours_Å": {"Ti–F": 1.98, "Zn–F": 2.02, "In–F": 2.75}, "neighbours": {"Zn": "6 F (2 at 2.02, 2 at 2.04 and 2 at 2.05 Å) [ZnF₆ octahedron, angles 75 to 97°]", "In": "6 F (2 at 2.75 and 4 at 2.77 Å) [InF₆ octahedron, angles 80 to 100°]", "Ti": "6 F (4 at 1.98 and 2 at 2.01 Å) [TiF₆ octahedron, angles 78 to 96°]", "F1": "1 Ti at 1.98 Å, 1 Zn at 2.04 Å (Ti–F–Zn 103°) and 1 In at 2.77 Å", "F2": "1 Ti at 1.98 Å, 1 Zn at 2.05 Å (Ti–F–Zn 102°) and 1 In at 2.77 Å", "F3": "1 Ti at 2.01 Å, 1 Zn at 2.02 Å (Ti–F–Zn 102°) and 1 In at 2.75 Å"}, "shortest_distances_of_other_pairs_Å": {"Zn–Ti": 3.13}, "lowest_mixture_of_other_formulas": [{"formula": "TiF3", "space_group": "C2/c", "share_of_atoms": 0.444, "formation_energy_eV_per_atom": -3.682, "structure_is_from": "the Materials Project"}, {"formula": "ZnF2", "space_group": "P4_2/mnm", "share_of_atoms": 0.333, "formation_energy_eV_per_atom": -2.605, "structure_is_from": "the Materials Project"}, {"formula": "InF2", "space_group": "C2/c", "share_of_atoms": 0.167, "formation_energy_eV_per_atom": -2.512, "structure_is_from": "Alexandria"}, {"formula": "In", "share_of_atoms": 0.056}], "energy_above_that_mixture_meV_per_atom": 56}, "structure": {"cell": {"a": 5.43, "b": 9.421, "c": 11.662, "beta": 90.11}, "sites": [["Zn", "4e", 0, 0.3299, 0.25], ["In", "4a", 0, 0, 0], ["Ti", "4e", 0, 0.6647, 0.25], ["F", "8f", 0.1206, 0.4985, 0.6591], ["F", "8f", 0.1806, 0.1927, 0.6584], ["F", "8f", 0.1924, 0.1884, 0.156]], "relaxed_in": "r²SCAN+U (U = 1.4 eV on Ti)", "before_relaxation": {"source": "a calculated one from the Alexandria database", "space_group": "P-31c", "cell": {"a": 5.549, "c": 11.558}, "sites": [["Zn", "2c", "1/3", "2/3", 0.25], ["In", "2b", 0, 0, 0], ["Ti", "2d", "2/3", "1/3", 0.25], ["F", "12i", 0.0102, 0.388, 0.6563]]}}, "notes_on_the_results": {"notes": ["The lowest orders that were compared lie within 1 meV per magnetic atom of each other, so in this method the crystal would order only below about 10 K, if at all, unless other pairs of spins couple more strongly.", "The crystal's relaxation began in space group P-31c with 18 atoms in the primitive cell, and didn't keep that symmetry.", "Through its 6 F, Zn shares edges with 3 Ti, and corners with 6 In. Through its 6 F, In shares corners with 6 Zn and 6 Ti. Through its 6 F, Ti shares edges with 3 Zn, and corners with 6 In.", "The magnetic order is undecided, since the lowest states are too close to rank with confidence.", "Occupations of the d shells' natural orbitals, out of 1 for each spin, with U = 1.4 eV on Ti: Ti, majority 0.99, 0.19, 0.18, 0.10, 0.09 and minority 0.17 × 2, 0.09 × 2, 0.06.", "The electrons with a U may settle in several states, and this is the lowest that a search found in this cell. The orbitals with a U have less symmetry than the starting structure, and the atoms were free to follow.", "The band gap is direct, at the zone-boundary point k = (0.5, 0.5, 0). Both edges of the gap belong to the majority spin. The conduction bands are as low at a point near k = (0.5, 0, −0.11), to within 0.01 eV. Here k is in the reciprocal axes of the conventional cell."]}, "run_times": {"relaxation_and_ground_state": ["The learned potential PET-MAD, first guess at the structure, which DFT may not use (18 atoms): 14 s on 4 vCPUs (AMD EPYC).", "r²SCAN+U single point, 12 runs (18 atoms): from 6 s (30 k-points, light settings) to 30 s (30 k-points, spin-polarised, light settings) on 4 vCPUs (AMD EPYC), summing to 3.9 min.", "r²SCAN+U single point, 9 runs (spin-polarised, light settings): from 11 s (36 atoms, 15 k-points) to 19 s (36 atoms, 24 k-points) on 16 vCPUs, summing to 2.3 min.", "r²SCAN+U search for the lowest filling of the orbitals, 3 runs (18 atoms, 12 k-points, spin-polarised, light settings): 20 s to 3.6 min each on 4 vCPUs (AMD EPYC), summing to 6.3 min.", "r²SCAN+U relaxation, 5 runs (18 atoms, spin-polarised): from 17 s (30 k-points, 3 steps) to 41 s (147 k-points, 2 steps) on 16 vCPUs (AMD EPYC), summing to 2.2 min.", "r²SCAN+U single point with band energies, 2 runs (18 atoms, 147 k-points, spin-polarised): 21 s (bands at 24 k-points) and 25 s (bands at 81 k-points) on 16 vCPUs (AMD EPYC).", "Together these used 2.1 vCPU-hours."]}}